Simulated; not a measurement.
{"formula": "BaGa4Se7", "space_group": "Pc", "property": "an insulator's quasiparticle gap, as photoemission measures it", "method": {"name": "G₀W₀, starting from the crystal as relaxed in r²SCAN+rVV10", "program": "dft", "settings": {"start": "PBE"}, "as_run": ["G₀W₀ from PBE, by the DFT code, on the structure that r²SCAN+rVV10 relaxed in the DFT code, with the screening's full dependence on frequency and without spin–orbit coupling or phonons."], "by_quantity": ["band gap, least direct gap: G₀W₀ from PBE"], "in_general": "One step of many-body perturbation theory corrects a starting functional's band edges for screened exchange and correlation. Excitons, phonons and spin–orbit coupling, which usually lower absorption edges, are left out. Started from r²SCAN it averaged 0.1 eV above 24 simple solids' measured gaps, and started from HSE06 0.3, scattering by 0.2. From r²SCAN, shallow filled d levels left gaps too narrow, by 1.4 eV in CuCl and 0.5 in ZnO, probably partly because our basis is incomplete. The DFT code calculates the quasiparticle levels. Our own scripts extrapolate them in plane waves and k-points, interpolate the corrections onto the crystal's denser bands, and for heavy atoms may estimate spin–orbit coupling from its effect in r²SCAN.", "caveats": ["One step of GW depends on its start. From PBE it usually leaves gaps too narrow, most with shallow filled d levels, or where it more than doubles PBE's gap."]}, "notes": ["G₀W₀ from PBE, by the DFT code, on the structure that r²SCAN+rVV10 relaxed in the DFT code, with the screening's full dependence on frequency and without spin–orbit coupling or phonons."], "structure": {"cell": {"a": 7.648, "b": 6.523, "c": 14.711, "beta": 121.09}, "sites": [["Ba", "2a", 0, 0.1457, 0], ["Ga", "2a", 0.0737, 0.3431, 0.3194], ["Ga", "2a", 0.3287, 0.1359, 0.8219], ["Ga", "2a", 0.558, 0.3351, 0.3059], ["Ga", "2a", 0.5669, 0.4896, 0.0471], ["Se", "2a", 0.2387, 0.3928, 0.5048], ["Se", "2a", 0.2366, 0.481, 0.7373], ["Se", "2a", 0.4673, 0.0097, 0.2231], ["Se", "2a", 0.5622, 0.1339, 0.0082], ["Se", "2a", 0.7492, 0.4696, 0.7429], ["Se", "2a", 0.7826, 0.3514, 0.4929], ["Se", "2a", 0.9968, 0.0041, 0.7672]], "relaxed_in": "r²SCAN+rVV10", "starting_structure": "a measured one from the Crystallography Open Database"}, "values": {"band_gap_by_G₀W₀_from_PBE_in_eV": 2.8, "least_direct_gap_by_G₀W₀_from_PBE_in_eV": 2.8, "excess_of_the_least_direct_gap_over_the_band_gap_by_G₀W₀_from_PBE_in_eV": 0}, "notes_on_the_results": {"notes": ["Band gap by G₀W₀: 2.80 eV, direct, at Γ.", "In PBE, G₀W₀'s two edge states lie 1.66 eV apart. With bare exact exchange in place of PBE's exchange and correlation they would lie 8.1 eV apart, so screening takes back 5.3 eV. The quasiparticles' weights Z are 0.76 at the top and 0.79 at the bottom.", "Convergence: 8 k-points, with the screening and the empty bands cut off at 100 eV, give an unconverged 2.74 eV. Extrapolating the mesh, from 4 and 8 points, changes that by +0.06 eV. Extrapolating the basis, by runs with harder PAW files and cutoffs of up to 260 eV on a coarser mesh, and by a remainder that is fitted to higher cutoffs in small cells, changes it by 0.00 eV. The numerical error is about ±0.07 eV, mostly from the k-mesh.", "Spin–orbit coupling narrows r²SCAN's gap by 0.08 eV."], "on_the_method": {"caveats": ["The numerical error is about ±0.07 eV, mostly from the k-mesh."], "uncertainty_of_the_calculation": {"band gap": "0.07 eV"}}}, "run_times": {"this_calculation": ["G₀W₀@PBE quasiparticle energies with their ground state, 2 runs (24 atoms): 6.8 min (2 k-points, 1,742 bands, 105 eV screening cutoff) and 12 min (4 k-points, 1,601 bands, 100 eV screening cutoff) on 16 vCPUs (AMD EPYC).", "G₀W₀@PBE quasiparticle energies with their ground state, 3 runs (24 atoms): from 8.0 min (2 k-points, 3,231 bands, 165 eV screening cutoff) to 56 min (2 k-points, 6,189 bands, 260 eV screening cutoff) on 60 vCPUs (AMD EPYC), summing to 76 min.", "G₀W₀@PBE quasiparticle energies with their ground state (24 atoms, 2 k-points, 1,601 bands, 100 eV screening cutoff): 11 min on 4 vCPUs (Intel Xeon).", "r²SCAN+rVV10 single point with band energies (24 atoms, 18 k-points, bands at 1 k-point): 42 s on 4 vCPUs (Intel Xeon).", "r²SCAN single point (24 atoms, 18 k-points): 35 s on 4 vCPUs (Intel Xeon).", "r²SCAN single point (24 atoms, 64 k-points): 21 s on 16 vCPUs (AMD EPYC).", "r²SCAN single point with band energies, 2 runs (24 atoms, 18 k-points): 18 s (bands at 13 k-points) and 41 s (bands at 55 k-points) on 16 vCPUs (AMD EPYC).", "r²SCAN single point with band energies (24 atoms, 18 k-points, bands at 1 k-point): 25 s on 4 vCPUs (Intel Xeon).", "r²SCAN+SOC single point with band energies (24 atoms, 18 k-points, with a search for the band edges over many further k-points): 2.8 min on 16 vCPUs (Intel Xeon).", "Together these used 83 vCPU-hours."]}}